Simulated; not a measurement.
{"formula": "Li3CuS2", "space_group": "Ibam", "property": "orbital make-up of the electronic states", "method": {"name": "r²SCAN, with Löwdin's projections of the states", "program": "our DFT code", "known_error": "In our tests on 61 crystals, our DFT code and VASP agreed within 0.05 eV on a centre and 1 point on a share nine times in ten, but another choice of orbitals often changes a share by 10 to 60% of itself, and typically moves a centre by 0.1 eV, or by 0.3 for an early metal's d and 0.7 for a metal's p."}, "notes": ["Our DFT code projects the states on free atoms' orbitals, made orthogonal by Löwdin's method, and our own script averages over energy, so counts and shares are approximate.", "A shell's centre is the mean energy of the middle 80% of its filled states, over all its element's atoms, and its marks are the means around their 10% and 90% points. Its count includes its share of the bonds, so a formally empty shell has one too.", "Energies are from the valence-band top, and states are counted down to −12 eV, or −17 for S 3p. A shell may have gaps between its marks, so its centre is a mean and needn't be a level. Weight in a distant band can pull a mark far out, and the centre too.", "The shares of the highest filled and the lowest empty state are means over any states that are degenerate with them. Those within 0.3 eV can differ, since a flatter band nearby can outweigh that state.", "The remaining notes are on the crystal's structure and ground state.", "r²SCAN puts Cu's and Ag's filled d levels too high, so such a compound's gap is typically 0.6 to 1.1 eV too narrow, and can close."], "caution": "Some of these results are doubtful; see the notes after them.", "structure": {"cell": {"a": 5.692, "b": 11.235, "c": 6.008}, "sites": [["Li", "4a", 0, 0, 0.25], ["Li", "8g", 0, 0.2642, 0.25], ["Cu", "4d", 0.5, 0, 0], ["S", "8j", 0.2283, 0.1331, 0]], "relaxed_in": "r²SCAN", "starting_structure": "a calculated one from the Materials Project"}, "values": {"filled_shells": {"Cu 3d": {"electrons_per_atom": 9.7, "centre_eV": -1.56, "lower_mark_eV": -3.2, "upper_mark_eV": -0.7}, "S 3p": {"electrons_per_atom": 5.3, "centre_eV": -2.74, "lower_mark_eV": -4.3, "upper_mark_eV": -0.8}}, "shares_within_0.3_eV_of_the_valence_band_top_percent": {"Cu 3d": 63, "S 3p": 25, "the rest": 12}, "shares_within_0.3_eV_of_the_conduction_band_bottom_percent": {"S 3p": 2, "the rest": 98}, "shares_of_the_highest_filled_state_percent": {"Cu 3d": 62, "S 3p": 26, "the rest": 12}, "shares_of_the_lowest_empty_state_percent": {"S 3p": 1, "the rest": 99}}, "ground_state": {"method": "r²SCAN", "program": "our DFT code", "energy_above_hull_meV_per_atom": 7, "magnetic_order": "none"}, "notes_on_the_results": {"notes": ["The rest of the states lies in shells that aren't named, such as most elements' outer s, or in no orbital, as between the atoms. At the conduction-band bottom it is so large that the named shells are a poor description. Most metals' empty p shells aren't projected on, so their neighbours' counts and shares take in part of that weight."]}, "run_times": {"this_property": ["Our DFT code, r²SCAN single point with density of states (12 atoms, 5×5×5 k-mesh, 11×11×11 k-mesh for the density of states): 17 s on 16 vCPUs (Intel Xeon)."]}}